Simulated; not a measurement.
{"formula": "VMo5Rh6", "space_group": "Immm", "property": "Bader charges", "method": {"name": "r²SCAN, with Bader's analysis of the density", "program": "our DFT code", "known_error": "In our tests on over 100 crystals, our DFT code's and VASP's mean charges of an element differed by 0.01 e in the median, and by about 0.3 e at most, in perchlorates, where our DFT code's match a calculation with all the electrons."}, "notes": ["A Bader charge is not an oxidation state: in a salt it's usually smaller, and in an alloy it also counts how the atoms share the space.", "Our own script averages the atoms' charges, and gives any maximum of the density on a bond between two like atoms of a non-metal or metalloid to those atoms.", "Electrons between the atoms, as in an electride, count as an atom's unless the density has a maximum there."], "values": {"mean_charges_e": {"V": 1.09, "Mo": 0.65, "Rh": -0.73}, "mean_basin_volumes_Å3": {"V": 9.7, "Mo": 13.5, "Rh": 15.7}}, "structure": {"cell": {"a": 3.85, "b": 7.724, "c": 11.553}, "sites": [["V", "2a", 0, 0, 0], ["Mo", "2d", 0.5, 0, 0.5], ["Mo", "4i", 0, 0, 0.3326], ["Mo", "4j", 0.5, 0, 0.166], ["Rh", "4h", 0, 0.2535, 0.5], ["Rh", "8l", 0, 0.2485, 0.1662]], "relaxed_in": "r²SCAN", "starting_structure": "a calculated one from the Alexandria database"}, "ground_state": {"method": "r²SCAN", "program": "our DFT code", "energy_above_hull_meV_per_atom": 20, "magnetic_order": "none"}, "run_times": {"this_property": ["Our DFT code, r²SCAN single point with Bader charges (12 atoms, 540 k-points): 15 s on 16 vCPUs (AMD EPYC)."]}}